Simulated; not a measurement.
{"material": "HfB₂ on Ga₂AsSb(001)", "family": "semiconductors under one contact", "design": {"semiconductor": "Ga2AsSb", "face": "(001)", "contact": "HfB2"}, "name": "HfB₂ on Ga₂AsSb(001)", "semiconductor": "Ga2AsSb", "semiconductor_face": "(001)", "contact": "HfB2", "contact_structure": "AlB₂ type", "contact_space_group": "P6/mmm", "spin": "none, so any magnetic order is left out", "terminating_element": null, "segregated_element": null, "method": "Periodic cells of alternating semiconductor and contact, each with two interfaces and its own orientation of the contact, which takes the strain. The learned potential PET-MAD chose each cell's endings and arrangement. Our DFT code then relaxed all but the semiconductor's middle in r²SCAN (PAW, 480 eV). A barrier joins r²SCAN's Fermi level to the bulk's HSE06 band edges through the electrostatic potential in that middle, with spin–orbit coupling in the valence edge. It and the interface energy are means of the cell's two interfaces. The interface energy is against the bulk semiconductor and the strained contact, whose strain energy is the learned potential's, at the chemical potentials given, which are in the middle of any range that is left free, and against the pure element for any added atoms. That with no reservoir has each cell at the potentials that favour it least, of those that the two crystals allow with the difference between the two mixed elements held as given. A relaxation has settled once its forces are under 0.12 eV/Å and the next step promises under 0.03 eV, or once they are under 0.35 eV/Å and two steps have gained under 0.03 eV.", "check_against_measurements": {"summary": "The calculated electron barriers were compared with 84 published values, for cleanly laid metals and a few silicides on 16 semiconductors, and their difference between two semiconductors under one contact was 0.42 eV off (root mean square), or 0.38 eV without two partly finished cases. Diamond, SiC, GaN and ZnO were then set aside, as their barriers had been 0.6 to 1.2 eV off in separate checks of changing the contact, and on the other eleven it was 0.30 eV off, against 0.58 eV for predicting none, with barriers that were 0.16 eV too low on average, and nearly 0.4 eV on ZnS, ZnTe and CdTe. The difference between two contacts on one III–V crystal was worse than predicting none, and so was that between two nitrides or other such compounds on Si or Ge. On Ge, counting a later comparison, six of the seven contacts that were calculated under 0.35 eV measure 0.49 to 0.60. The ordered alloys, InAs, GaSb, AlSb, AlP, BP, BAs, BeTe, CdSe, the polar faces of CdS, compound contacts on any of these but Si and Ge, hole barriers, interface energies and the effect of changing the face are unchecked.", "properties": {"electron barrier": {"bar": "missed, with an error in a change of 0.42 eV, against a bar of 0.40 and 1.50 for predicting no change, once two partly finished cases are counted", "least_change_taken_as_resolved": "0.45 eV"}}, "failed": {"a barrier's change between two contacts on one III–V crystal": "an error in a change of 0.22 eV, against a bar of 0.40 and 0.17 for predicting no change", "a barrier's change between two nitrides or other such compounds on Si or Ge": "an error in a change of 0.36 eV, against a bar of 0.40 and 0.26 for predicting no change"}}, "notes": ["arsenic's chemical potential is against its layers as r²SCAN relaxed them, which lie much further apart than in grey arsenic", "every interface is clean and at 0 K; the search lets the outer 3 to 4 Å of each crystal mix, which for a reactive metal can take up most or all of the contact, as that may be only 11 Å thick", "the search is short and can miss the lowest arrangement, and the barriers have no image lowering or band bending", "the k-mesh is shifted to leave out the zone's centre, so states at a band's very edge aren't sampled; a negative barrier means that the Fermi level lies in the band, and its size is rough", "VASP supplied the band edges' small steps from the k-mesh to the true extrema, and the spin–orbit shift", "the two mixed elements' chemical potentials differ as the energies of formation of GaAs and GaSb do, or as nearly as the contact allows", "Ga₂AsSb is an ordered crystal, which stands for the alloy with equal parts", "a parent compound's calculated gap is 0.2 to 0.4 eV too narrow, so this crystal's is probably narrower than the real alloy's"], "caution": "Some of these results are doubtful; see the notes after them.", "electron_barrier_eV": 0.15, "hole_barrier_eV": 0.27, "hse06_band_gap_eV": 0.41, "interface_energy_J_per_m2": 1.97, "interface_energy_with_no_reservoir_J_per_m2": 3.31, "values_are": "means over the cells", "cells_without_a_result": 0, "barrier_standard_error_eV": 0.08, "barrier_standard_error_is": "from the 0.14 eV by which such a contact's cells usually scatter", "chemical_potentials_against_the_elements_eV": {"Ga": -0.2, "As": -0.63, "Sb": -0.2, "Hf": -1.6, "B": -0.8}, "cells": [{"contact_face": "(0001)", "contact_strains_percent": [4.7, -2.2], "area_angstrom2": 104.6, "formula": "As23B96Ga50Hf60Sb24", "electron_barrier_eV": 0.1, "hole_barrier_eV": 0.31, "interface_energy_J_per_m2": 1.85, "rough_electron_barriers_at_the_semiconductors_upper_and_lower_faces_from_the_field_in_its_middle_eV": [0.05, 0.15], "depth_of_the_deepest_atom_whose_bonding_differs_from_the_bulks_angstrom": 4.3, "k_mesh": [4, 2, 1], "largest_force_eV_per_angstrom": 0.113, "relaxation_settled": true, "thickest_mixed_layer_angstrom": 0.0, "contact_atoms": 156, "contact_atoms_over_3.6_angstrom_from_the_semiconductors": 132, "structure_from_the_learned_potential": {"lattice_angstrom": [[4.176, 8.351, 0.0], [-8.351, 8.351, 0.0], [-2.053, 0.362, 39.184]], "species": ["B", "B", "B", "B", "B", "B", "B", "B", "B", "B", "B", "B", "B", "B", "B", "B", "B", "B", "B", "B", "B", "B", "B", "B", "Hf", "Hf", "Hf", "Hf", "Hf", "Hf", "Hf", "Hf", "Hf", "Hf", "Hf", "Hf", "As", "Ga", "Ga", "Ga", "Ga", "Sb", "Ga", "Sb", "Sb", "Sb", "Sb", "Sb", "Ga", "Ga", "Ga", "Ga", "Ga", "Ga", "As", "As", "As", "As", "As", "As", "Ga", "Ga", "Ga", "Ga", "Ga", "Ga", "Sb", "Sb", "Sb", "Sb", "Sb", "Sb", "Ga", "Ga", "Ga", "Ga", "Ga", "Ga", "As", "As", "As", "As", "As", "As", "Ga", "Ga", "Ga", "Ga", "Ga", "Ga", "Sb", "Sb", "Sb", "Sb", "Sb", "Sb", "Ga", "Ga", "Ga", "Ga", "Ga", "Ga", "As", "As", "As", "As", "As", "As", "Ga", "Ga", "Ga", "Ga", "Ga", "Ga", "Sb", "Sb", "Sb", "Sb", "Sb", "Sb", "Ga", "Ga", "Ga", "Ga", "Ga", "Ga", "Ga", "Ga", "Ga", "As", "As", "As", "As", "Hf", "Hf", "Hf", "Hf", "Hf", "Hf", "Hf", "Hf", "Hf", "Hf", "Hf", "Hf", "B", "B", "B", "B", "B", "B", "B", "B", "B", "B", "B", "B", "B", "B", "B", "B", "B", "B", "B", "B", "B", "B", "B", "B", "Hf", "Hf", "Hf", "Hf", "Hf", "Hf", "Hf", "Hf", "Hf", "Hf", "Hf", "Hf", "B", "B", "B", "B", "B", "B", "B", "B", "B", "B", "B", "B", "B", "B", "B", "B", "B", "B", "B", "B", "B", "B", "B", "B", "Hf", "Hf", "Hf", "Hf", "Hf", "Hf", "Hf", "Hf", "Hf", "Hf", "Hf", "Hf", "B", "B", "B", "B", "B", "B", "B", "B", "B", "B", "B", "B", "B", "B", "B", "B", "B", "B", "B", "B", "B", "B", "B", "B", "Hf", "Hf", "Hf", "Hf", "Hf", "Hf", "Hf", "Hf", "Hf", "Hf", "Hf", "Hf"], "cartesian_positions_angstrom": [[-3.554, 7.882, -14.897], [-0.417, 7.891, -14.896], [-6.692, 7.886, -14.886], [2.709, 7.894, -14.888], [-3.906, 13.436, -14.887], [0.978, 10.675, -14.883], [-2.167, 10.667, -14.879], [1.084, 8.819, -14.878], [-2.058, 8.818, -14.876], [-4.948, 5.087, -14.876], [-2.408, 14.362, -14.872], [2.806, 6.022, -14.868], [1.309, 5.102, -14.863], [-5.311, 10.668, -14.86], [-5.202, 8.81, -14.863], [-3.442, 6.021, -14.866], [-1.812, 5.109, -14.864], [-0.666, 11.596, -14.863], [-3.807, 11.591, -14.861], [-0.317, 6.032, -14.857], [0.03, 0.468, -14.852], [-0.08, 2.32, -14.846], [-1.704, 3.247, -14.85], [1.415, 3.244, -14.838], [-5.064, 6.938, -13.25], [-4.017, 15.286, -13.255], [-0.522, 9.738, -13.233], [-3.691, 9.723, -13.222], [-1.932, 7.008, -13.219], [1.204, 6.994, -13.221], [-3.321, 4.181, -13.196], [-5.413, 12.533, -13.169], [-2.29, 12.494, -13.187], [-0.202, 4.19, -13.158], [-6.817, 9.734, -13.137], [-1.607, 1.394, -13.154], [-6.654, 7.726, -11.163], [-0.144, 8.03, -10.95], [-3.629, 7.811, -10.966], [2.911, 7.799, -10.96], [-3.795, 13.662, -10.917], [-2.07, 10.422, -10.86], [1.024, 10.675, -10.865], [-1.82, 5.394, -10.83], [-4.977, 5.057, -10.787], [-5.159, 10.699, -10.756], [1.462, 5.356, -10.825], [-0.133, 2.22, -10.664], [4.012, 8.365, -8.792], [0.095, 11.731, -8.581], [-4.126, 12.62, -8.705], [0.03, 4.155, -8.687], [-4.178, 8.326, -8.658], [0.05, 8.926, -8.646], [-2.042, 12.412, -7.325], [-6.338, 8.338, -7.406], [-6.215, 12.526, -7.302], [2.062, 8.445, -7.233], [-2.058, 4.189, -7.295], [-2.088, 8.452, -7.303], [-2.105, 10.438, -5.861], [-6.257, 6.219, -5.964], [-6.264, 10.417, -5.926], [2.081, 6.296, -5.913], [2.107, 10.495, -5.866], [-2.083, 6.325, -5.936], [0.0, 10.439, -4.326], [-4.176, 6.264, -4.326], [-4.176, 10.439, -4.326], [-4.176, 14.615, -4.326], [0.0, 2.088, -4.326], [0.0, 6.264, -4.326], [-4.176, 4.176, -2.748], [-4.176, 8.351, -2.748], [-4.176, 12.527, -2.748], [0.0, 0.0, -2.748], [0.0, 4.176, -2.748], [0.0, 8.351, -2.748], [-2.088, 12.527, -1.374], [-6.264, 8.351, -1.374], [-6.264, 12.527, -1.374], [2.088, 8.351, -1.374], [-2.088, 4.176, -1.374], [-2.088, 8.351, -1.374], [-2.088, 10.439, 0.0], [-6.264, 6.264, 0.0], [-6.264, 10.439, 0.0], [2.088, 6.264, 0.0], [2.088, 10.439, 0.0], [-2.088, 6.264, 0.0], [0.0, 10.439, 1.579], [-4.176, 6.264, 1.579], [-4.176, 10.439, 1.579], [-4.176, 14.615, 1.579], [0.0, 2.088, 1.579], [0.0, 6.264, 1.579], [-4.176, 4.176, 3.158], [-4.176, 8.351, 3.158], [-4.176, 12.527, 3.158], [0.0, 0.0, 3.158], [0.0, 4.176, 3.158], [0.0, 8.351, 3.158], [-2.088, 12.527, 4.531], [-6.264, 8.351, 4.531], [-6.264, 12.527, 4.531], [2.088, 8.351, 4.531], [-2.088, 4.176, 4.531], [-2.088, 8.351, 4.531], [-2.012, 10.426, 5.941], [-6.41, 6.311, 5.828], [-6.293, 10.466, 5.992], [2.108, 6.246, 5.937], [2.12, 10.426, 6.006], [-2.06, 6.242, 5.843], [-0.013, 6.702, 7.436], [-4.259, 5.999, 7.188], [-4.115, 10.535, 7.496], [-4.178, 14.666, 7.588], [0.001, 2.028, 7.728], [0.044, 9.663, 7.575], [-4.096, 8.142, 8.584], [-1.155, 12.695, 8.916], [3.966, 8.246, 9.557], [0.079, 3.325, 10.03], [-3.118, 13.861, 9.969], [0.168, 6.202, 10.031], [-4.134, 11.168, 10.064], [1.468, 9.075, 10.114], [-0.858, 10.534, 10.051], [2.447, 4.824, 10.096], [-5.893, 8.456, 10.214], [-2.228, 8.303, 10.192], [-3.568, 5.36, 10.363], [2.273, 7.287, 12.149], [-1.204, 12.859, 12.201], [-4.006, 7.334, 12.193], [-2.183, 4.49, 12.286], [-0.55, 1.739, 12.277], [-2.609, 10.11, 12.272], [-5.77, 10.148, 12.264], [-2.98, 15.66, 12.257], [0.85, 4.536, 12.326], [-4.346, 12.88, 12.295], [-0.831, 7.337, 12.304], [0.551, 10.11, 12.398], [-5.503, 6.383, 13.891], [-2.383, 6.39, 13.915], [-3.874, 5.461, 13.931], [-4.129, 9.172, 13.911], [0.407, 11.976, 13.944], [-4.474, 14.74, 13.935], [-2.719, 11.957, 13.932], [-5.622, 8.246, 13.921], [3.769, 8.235, 13.933], [-7.255, 9.165, 13.927], [-2.491, 8.244, 13.934], [-2.821, 13.809, 13.939], [2.385, 5.47, 13.954], [0.769, 6.395, 13.959], [-0.74, 5.474, 13.969], [-0.625, 3.588, 13.98], [-5.862, 11.957, 13.957], [-0.994, 9.172, 13.954], [0.669, 8.232, 13.962], [2.161, 9.146, 13.968], [-1.094, 11.037, 13.958], [-2.115, 2.669, 13.982], [0.991, 2.668, 13.968], [-4.227, 11.026, 13.957], [-2.257, 4.54, 15.679], [-0.51, 1.739, 15.685], [-2.949, 15.665, 15.662], [-1.21, 12.89, 15.667], [0.529, 10.099, 15.682], [2.273, 7.314, 15.681], [-4.34, 12.886, 15.677], [-2.609, 10.1, 15.671], [-0.866, 7.318, 15.674], [0.88, 4.534, 15.69], [-5.736, 10.094, 15.671], [-3.999, 7.317, 15.659], [-0.742, 5.461, 17.405], [1.0, 2.675, 17.407], [-5.614, 8.242, 17.397], [-3.875, 5.462, 17.399], [-2.133, 2.678, 17.405], [3.785, 8.241, 17.404], [-2.828, 13.812, 17.4], [-1.091, 11.029, 17.4], [0.65, 8.244, 17.405], [2.392, 5.46, 17.406], [-4.222, 11.028, 17.401], [-2.484, 8.244, 17.397], [-0.634, 3.603, 17.408], [-7.244, 9.168, 17.403], [-5.506, 6.388, 17.395], [0.409, 11.956, 17.402], [2.149, 9.17, 17.409], [-4.458, 14.738, 17.402], [-2.721, 11.955, 17.398], [-0.984, 9.172, 17.402], [0.757, 6.389, 17.407], [-5.852, 11.952, 17.404], [-4.115, 9.17, 17.398], [-2.376, 6.389, 17.401], [-2.254, 4.534, 19.132], [-0.513, 1.748, 19.134], [-2.948, 15.667, 19.13], [-1.209, 12.885, 19.129], [0.53, 10.102, 19.134], [2.271, 7.316, 19.132], [-4.34, 12.883, 19.131], [-2.601, 10.101, 19.129], [-0.862, 7.318, 19.131], [0.878, 4.532, 19.134], [-5.733, 10.099, 19.131], [-3.994, 7.317, 19.128], [-0.741, 5.461, 20.861], [0.998, 2.676, 20.861], [-5.612, 8.244, 20.857], [-3.871, 5.461, 20.859], [-2.132, 2.679, 20.861], [3.783, 8.245, 20.859], [-2.827, 13.811, 20.857], [-1.086, 11.03, 20.857], [0.652, 8.246, 20.858], [2.39, 5.46, 20.859], [-4.22, 11.028, 20.857], [-2.479, 8.246, 20.856], [-0.634, 3.604, 20.863], [-7.245, 9.171, 20.86], [-5.504, 6.387, 20.857], [0.413, 11.957, 20.861], [2.152, 9.172, 20.862], [-4.461, 14.737, 20.859], [-2.719, 11.956, 20.858], [-0.979, 9.173, 20.859], [0.759, 6.387, 20.86], [-5.854, 11.955, 20.86], [-4.112, 9.171, 20.858], [-2.372, 6.388, 20.859], [-2.25, 4.534, 22.599], [-0.516, 1.753, 22.596], [-2.948, 15.665, 22.585], [-1.204, 12.886, 22.59], [0.538, 10.107, 22.59], [2.271, 7.316, 22.586], [-4.341, 12.881, 22.586], [-2.597, 10.105, 22.582], [-0.858, 7.317, 22.586], [0.874, 4.53, 22.593], [-5.736, 10.102, 22.587], [-3.988, 7.316, 22.584]]}, "structure_relaxed_in_r2scan": {"lattice_angstrom": [[4.176, 8.351, 0.0], [-8.351, 8.351, 0.0], [-2.047, -0.096, 39.255]], "species": ["B", "B", "B", "B", "B", "B", "B", "B", "B", "B", "B", "B", "B", "B", "B", "B", "B", "B", "B", "B", "B", "B", "B", "B", "Hf", "Hf", "Hf", "Hf", "Hf", "Hf", "Hf", "Hf", "Hf", "Hf", "Hf", "Hf", "As", "Ga", "Ga", "Ga", "Ga", "Sb", "Ga", "Sb", "Sb", "Sb", "Sb", "Sb", "Ga", "Ga", "Ga", "Ga", "Ga", "Ga", "As", "As", "As", "As", "As", "As", "Ga", "Ga", "Ga", "Ga", "Ga", "Ga", "Sb", "Sb", "Sb", "Sb", "Sb", "Sb", "Ga", "Ga", "Ga", "Ga", "Ga", "Ga", "As", "As", "As", "As", "As", "As", "Ga", "Ga", "Ga", "Ga", "Ga", "Ga", "Sb", "Sb", "Sb", "Sb", "Sb", "Sb", "Ga", "Ga", "Ga", "Ga", "Ga", "Ga", "As", "As", "As", "As", "As", "As", "Ga", "Ga", "Ga", "Ga", "Ga", "Ga", "Sb", "Sb", "Sb", "Sb", "Sb", "Sb", "Ga", "Ga", "Ga", "Ga", "Ga", "Ga", "Ga", "Ga", "Ga", "As", "As", "As", "As", "Hf", "Hf", "Hf", "Hf", "Hf", "Hf", "Hf", "Hf", "Hf", "Hf", "Hf", "Hf", "B", "B", "B", "B", "B", "B", "B", "B", "B", "B", "B", "B", "B", "B", "B", "B", "B", "B", "B", "B", "B", "B", "B", "B", "Hf", "Hf", "Hf", "Hf", "Hf", "Hf", "Hf", "Hf", "Hf", "Hf", "Hf", "Hf", "B", "B", "B", "B", "B", "B", "B", "B", "B", "B", "B", "B", "B", "B", "B", "B", "B", "B", "B", "B", "B", "B", "B", "B", "Hf", "Hf", "Hf", "Hf", "Hf", "Hf", "Hf", "Hf", "Hf", "Hf", "Hf", "Hf", "B", "B", "B", "B", "B", "B", "B", "B", "B", "B", "B", "B", "B", "B", "B", "B", "B", "B", "B", "B", "B", "B", "B", "B", "Hf", "Hf", "Hf", "Hf", "Hf", "Hf", "Hf", "Hf", "Hf", "Hf", "Hf", "Hf"], "cartesian_positions_angstrom": [[-3.619, 8.473, -14.96], [-0.483, 8.474, -14.939], [-6.758, 8.468, -14.948], [2.641, 8.47, -14.93], [-3.974, 14.022, -14.934], [0.908, 11.26, -14.934], [-2.232, 11.254, -14.939], [1.016, 9.399, -14.924], [-2.123, 9.406, -14.937], [-5.015, 5.676, -14.948], [-2.476, 14.948, -14.935], [2.74, 6.606, -14.918], [1.242, 5.685, -14.916], [-5.377, 11.252, -14.917], [-5.268, 9.398, -14.924], [-3.508, 6.614, -14.933], [-1.877, 5.695, -14.93], [-0.733, 12.181, -14.924], [-3.873, 12.179, -14.914], [-0.382, 6.618, -14.906], [-0.04, 1.048, -14.908], [-0.148, 2.901, -14.902], [-1.772, 3.831, -14.902], [1.347, 3.828, -14.884], [-5.13, 7.532, -13.311], [-4.065, 15.871, -13.291], [-0.587, 10.32, -13.274], [-3.738, 10.307, -13.276], [-2.019, 7.587, -13.253], [1.142, 7.562, -13.233], [-3.402, 4.79, -13.266], [-5.484, 13.12, -13.218], [-2.342, 13.078, -13.221], [-0.282, 4.786, -13.205], [-6.88, 10.3, -13.19], [-1.68, 1.974, -13.204], [-6.627, 8.242, -11.184], [-0.13, 8.64, -10.954], [-3.699, 8.411, -11.024], [2.934, 8.406, -10.995], [-3.919, 14.154, -10.931], [-2.101, 10.884, -10.864], [0.918, 11.416, -10.976], [-1.867, 6.047, -10.816], [-4.95, 5.549, -10.775], [-5.211, 11.252, -10.859], [1.322, 5.854, -10.804], [-0.226, 2.788, -10.815], [3.935, 8.331, -8.712], [0.156, 11.589, -8.551], [-4.078, 12.962, -8.697], [0.12, 4.288, -8.591], [-4.178, 8.361, -8.64], [-0.08, 9.041, -8.504], [-1.994, 12.501, -7.362], [-6.364, 8.328, -7.395], [-6.143, 12.57, -7.27], [1.982, 8.369, -7.193], [-2.033, 4.207, -7.303], [-2.138, 8.363, -7.223], [-2.117, 10.476, -5.904], [-6.26, 6.224, -5.946], [-6.26, 10.409, -5.929], [2.079, 6.283, -5.868], [2.118, 10.477, -5.887], [-2.09, 6.27, -5.896], [0.0, 10.439, -4.326], [-4.176, 6.264, -4.326], [-4.176, 10.439, -4.326], [-4.176, 14.615, -4.326], [0.0, 2.088, -4.326], [0.0, 6.264, -4.326], [-4.176, 4.176, -2.748], [-4.176, 8.351, -2.748], [-4.176, 12.527, -2.748], [0.0, 0.0, -2.748], [0.0, 4.176, -2.748], [0.0, 8.351, -2.748], [-2.088, 12.527, -1.374], [-6.264, 8.351, -1.374], [-6.264, 12.527, -1.374], [2.088, 8.351, -1.374], [-2.088, 4.176, -1.374], [-2.088, 8.351, -1.374], [-2.088, 10.439, 0.0], [-6.264, 6.264, 0.0], [-6.264, 10.439, 0.0], [2.088, 6.264, 0.0], [2.088, 10.439, 0.0], [-2.088, 6.264, 0.0], [0.0, 10.439, 1.579], [-4.176, 6.264, 1.579], [-4.176, 10.439, 1.579], [-4.176, 14.615, 1.579], [0.0, 2.088, 1.579], [0.0, 6.264, 1.579], [-4.176, 4.176, 3.158], [-4.176, 8.351, 3.158], [-4.176, 12.527, 3.158], [0.0, 0.0, 3.158], [0.0, 4.176, 3.158], [0.0, 8.351, 3.158], [-2.088, 12.527, 4.531], [-6.264, 8.351, 4.531], [-6.264, 12.527, 4.531], [2.088, 8.351, 4.531], [-2.088, 4.176, 4.531], [-2.088, 8.351, 4.531], [-2.019, 10.417, 5.927], [-6.429, 6.313, 5.828], [-6.348, 10.492, 6.018], [2.083, 6.256, 5.925], [2.182, 10.415, 5.998], [-2.08, 6.235, 5.851], [-0.026, 6.74, 7.419], [-4.292, 6.024, 7.198], [-4.118, 10.611, 7.467], [-4.214, 14.851, 7.565], [-0.054, 2.256, 7.83], [0.087, 9.671, 7.519], [-4.136, 8.213, 8.541], [-1.287, 12.815, 8.978], [4.0, 8.413, 9.566], [-0.656, 3.754, 10.022], [-3.347, 13.965, 9.936], [0.427, 6.364, 9.994], [-4.004, 11.188, 10.044], [1.399, 9.116, 10.061], [-0.898, 10.608, 9.993], [2.307, 4.378, 10.03], [-5.914, 8.568, 10.172], [-2.241, 8.353, 10.148], [-3.538, 5.409, 10.288], [2.214, 7.455, 12.136], [-1.253, 12.99, 12.134], [-4.05, 7.437, 12.173], [-2.265, 4.609, 12.306], [-0.617, 1.882, 12.232], [-2.656, 10.219, 12.251], [-5.811, 10.278, 12.213], [-3.04, 15.807, 12.206], [0.822, 4.671, 12.264], [-4.414, 12.996, 12.254], [-0.89, 7.433, 12.256], [0.498, 10.235, 12.342], [-5.569, 6.515, 13.865], [-2.443, 6.52, 13.902], [-3.944, 5.591, 13.91], [-4.188, 9.297, 13.885], [0.34, 12.098, 13.93], [-4.521, 14.864, 13.904], [-2.778, 12.091, 13.896], [-5.682, 8.369, 13.893], [3.722, 8.36, 13.912], [-7.303, 9.294, 13.899], [-2.55, 8.365, 13.919], [-2.887, 13.94, 13.902], [2.333, 5.592, 13.927], [0.719, 6.517, 13.937], [-0.782, 5.591, 13.939], [-0.673, 3.718, 13.952], [-5.912, 12.084, 13.934], [-1.045, 9.292, 13.927], [0.611, 8.355, 13.929], [2.111, 9.278, 13.937], [-1.156, 11.167, 13.931], [-2.169, 2.795, 13.957], [0.944, 2.795, 13.923], [-4.286, 11.158, 13.927], [-2.311, 4.661, 15.667], [-0.566, 1.869, 15.661], [-3.005, 15.793, 15.642], [-1.268, 13.012, 15.652], [0.47, 10.225, 15.663], [2.217, 7.442, 15.664], [-4.397, 13.012, 15.652], [-2.663, 10.226, 15.65], [-0.918, 7.44, 15.658], [0.826, 4.66, 15.666], [-5.793, 10.223, 15.652], [-4.056, 7.442, 15.642], [-0.799, 5.588, 17.392], [0.942, 2.802, 17.391], [-5.673, 8.371, 17.384], [-3.933, 5.587, 17.387], [-2.19, 2.803, 17.393], [3.726, 8.369, 17.389], [-2.888, 13.94, 17.388], [-1.149, 11.155, 17.388], [0.593, 8.37, 17.389], [2.335, 5.587, 17.392], [-4.281, 11.155, 17.389], [-2.542, 8.371, 17.385], [-0.69, 3.73, 17.392], [-7.301, 9.296, 17.39], [-5.564, 6.515, 17.382], [0.351, 12.082, 17.388], [2.093, 9.298, 17.393], [-4.517, 14.866, 17.388], [-2.78, 12.082, 17.384], [-1.042, 9.299, 17.39], [0.701, 6.515, 17.391], [-5.908, 12.081, 17.39], [-4.173, 9.298, 17.384], [-2.433, 6.517, 17.388], [-2.312, 4.661, 19.126], [-0.572, 1.876, 19.126], [-3.007, 15.794, 19.122], [-1.266, 13.012, 19.12], [0.472, 10.227, 19.126], [2.213, 7.443, 19.125], [-4.399, 13.01, 19.121], [-2.659, 10.227, 19.121], [-0.92, 7.443, 19.126], [0.819, 4.659, 19.126], [-5.792, 10.227, 19.123], [-4.052, 7.444, 19.12], [-0.801, 5.587, 20.863], [0.937, 2.805, 20.862], [-5.672, 8.374, 20.856], [-3.93, 5.588, 20.858], [-2.193, 2.806, 20.861], [3.721, 8.373, 20.858], [-2.889, 13.939, 20.857], [-1.147, 11.156, 20.858], [0.591, 8.372, 20.86], [2.329, 5.587, 20.862], [-4.28, 11.156, 20.857], [-2.538, 8.372, 20.856], [-0.693, 3.733, 20.866], [-7.306, 9.301, 20.861], [-5.563, 6.515, 20.857], [0.354, 12.084, 20.864], [2.092, 9.3, 20.866], [-4.521, 14.866, 20.858], [-2.778, 12.083, 20.859], [-1.038, 9.299, 20.864], [0.7, 6.513, 20.864], [-5.914, 12.084, 20.862], [-4.173, 9.3, 20.859], [-2.43, 6.514, 20.864], [-2.312, 4.662, 22.608], [-0.576, 1.88, 22.602], [-3.007, 15.791, 22.584], [-1.265, 13.014, 22.593], [0.476, 10.232, 22.601], [2.209, 7.44, 22.595], [-4.402, 13.006, 22.593], [-2.656, 10.231, 22.589], [-0.92, 7.444, 22.598], [0.814, 4.657, 22.604], [-5.795, 10.23, 22.591], [-4.048, 7.447, 22.589]]}}, {"contact_face": "(10-10)", "contact_strains_percent": [-0.1, -4.0], "area_angstrom2": 104.6, "formula": "As22B100Ga45Hf60Sb24", "electron_barrier_eV": 0.21, "hole_barrier_eV": 0.21, "interface_energy_J_per_m2": 2.19, "rough_electron_barriers_at_the_semiconductors_upper_and_lower_faces_from_the_field_in_its_middle_eV": [0.31, 0.1], "depth_of_the_deepest_atom_whose_bonding_differs_from_the_bulks_angstrom": 4.3, "k_mesh": [4, 2, 1], "largest_force_eV_per_angstrom": 0.102, "relaxation_settled": true, "thickest_mixed_layer_angstrom": 0.0, "contact_atoms": 160, "contact_atoms_over_3.6_angstrom_from_the_semiconductors": 117, "structure_from_the_learned_potential": {"lattice_angstrom": [[4.176, 8.351, 0.0], [-8.351, 8.351, 0.0], [-0.585, 1.01, 38.182]], "species": ["Hf", "Hf", "Hf", "Hf", "Hf", "Hf", "Hf", "Hf", "Hf", "Hf", "B", "B", "B", "B", "B", "B", "B", "B", "B", "B", "B", "B", "B", "B", "B", "B", "B", "B", "B", "B", "Hf", "Hf", "Hf", "Hf", "Hf", "Hf", "Hf", "Hf", "Hf", "Hf", "As", "Ga", "Ga", "Sb", "Sb", "Ga", "Sb", "Sb", "Sb", "Sb", "Ga", "Ga", "Ga", "Ga", "Ga", "Ga", "As", "As", "As", "As", "As", "As", "Ga", "Ga", "Ga", "Ga", "Ga", "Ga", "Sb", "Sb", "Sb", "Sb", "Sb", "Sb", "Ga", "Ga", "Ga", "Ga", "Ga", "Ga", "As", "As", "As", "As", "As", "As", "Ga", "Ga", "Ga", "Ga", "Ga", "Ga", "Sb", "Sb", "Sb", "Sb", "Sb", "Sb", "Ga", "Ga", "Ga", "Ga", "Ga", "Ga", "As", "As", "As", "As", "As", "As", "Ga", "Ga", "Ga", "Ga", "Ga", "Ga", "Sb", "Sb", "Sb", "Sb", "Sb", "Sb", "Ga", "Ga", "Ga", "Ga", "Ga", "Ga", "As", "As", "As", "Hf", "Hf", "Hf", "Hf", "Hf", "Hf", "Hf", "Hf", "Hf", "Hf", "B", "B", "B", "B", "B", "B", "B", "B", "B", "B", "B", "B", "B", "B", "B", "B", "B", "B", "B", "B", "Hf", "Hf", "Hf", "Hf", "Hf", "Hf", "Hf", "Hf", "Hf", "Hf", "B", "B", "B", "B", "B", "B", "B", "B", "B", "B", "B", "B", "B", "B", "B", "B", "B", "B", "B", "B", "Hf", "Hf", "Hf", "Hf", "Hf", "Hf", "Hf", "Hf", "Hf", "Hf", "B", "B", "B", "B", "B", "B", "B", "B", "B", "B", "B", "B", "B", "B", "B", "B", "B", "B", "B", "B", "Hf", "Hf", "Hf", "Hf", "Hf", "Hf", "Hf", "Hf", "Hf", "Hf", "B", "B", "B", "B", "B", "B", "B", "B", "B", "B", "B", "B", "B", "B", "B", "B", "B", "B", "B", "B"], "cartesian_positions_angstrom": [[-7.466, 7.984, -15.718], [-0.793, 6.302, -15.711], [-1.629, 9.664, -15.71], [-4.545, 8.824, -15.713], [1.301, 10.502, -15.704], [-2.462, 13.001, -15.706], [-3.706, 5.485, -15.708], [2.134, 7.138, -15.699], [0.047, 2.97, -15.698], [-5.387, 12.16, -15.696], [0.246, 8.395, -14.8], [-5.59, 6.743, -14.81], [-6.422, 10.059, -14.792], [-2.664, 7.565, -14.794], [-0.586, 11.775, -14.784], [-4.335, 14.246, -14.788], [3.185, 9.234, -14.778], [-3.512, 10.911, -14.775], [-1.83, 4.231, -14.776], [1.089, 5.042, -14.765], [-4.125, 7.158, -13.97], [-3.291, 3.826, -13.947], [-2.864, 14.676, -13.94], [-1.217, 7.974, -13.939], [-4.968, 10.482, -13.93], [0.47, 1.278, -13.918], [1.72, 8.809, -13.909], [-2.054, 11.341, -13.897], [2.544, 5.495, -13.901], [-0.368, 4.622, -13.886], [-0.169, 10.098, -13.054], [0.612, 6.722, -13.0], [3.645, 7.532, -12.981], [-1.008, 13.486, -12.964], [-3.081, 9.234, -12.941], [-3.946, 12.594, -12.951], [-5.998, 8.402, -12.946], [-1.391, 2.574, -12.924], [1.52, 3.312, -12.919], [-2.244, 5.899, -12.887], [1.699, 8.794, -11.663], [-2.011, 11.44, -11.428], [2.383, 5.388, -11.301], [-3.376, 3.77, -11.027], [-4.12, 7.244, -10.978], [-1.131, 8.886, -10.777], [-4.589, 10.639, -10.492], [-3.57, 14.68, -10.439], [0.294, 2.2, -10.415], [-0.257, 6.027, -10.301], [-8.347, 8.398, -8.838], [-4.156, 12.629, -8.732], [-0.14, 8.226, -8.67], [0.035, 4.04, -8.598], [-4.212, 8.498, -8.64], [0.104, 12.337, -8.51], [-2.05, 12.502, -7.334], [-6.317, 8.393, -7.32], [-6.221, 12.589, -7.279], [2.048, 8.374, -7.445], [-2.027, 4.145, -7.197], [-2.145, 8.327, -7.234], [-2.086, 10.426, -5.89], [-6.252, 6.294, -5.927], [-6.258, 10.47, -5.911], [2.084, 6.329, -5.933], [2.084, 10.374, -5.9], [-2.098, 6.262, -5.858], [0.0, 10.439, -4.326], [-4.176, 6.264, -4.326], [-4.176, 10.439, -4.326], [-4.176, 14.615, -4.326], [0.0, 2.088, -4.326], [0.0, 6.264, -4.326], [-4.176, 4.176, -2.748], [-4.176, 8.351, -2.748], [-4.176, 12.527, -2.748], [0.0, 0.0, -2.748], [0.0, 4.176, -2.748], [0.0, 8.351, -2.748], [-2.088, 12.527, -1.374], [-6.264, 8.351, -1.374], [-6.264, 12.527, -1.374], [2.088, 8.351, -1.374], [-2.088, 4.176, -1.374], [-2.088, 8.351, -1.374], [-2.088, 10.439, 0.0], [-6.264, 6.264, 0.0], [-6.264, 10.439, 0.0], [2.088, 6.264, 0.0], [2.088, 10.439, 0.0], [-2.088, 6.264, 0.0], [0.0, 10.439, 1.579], [-4.176, 6.264, 1.579], [-4.176, 10.439, 1.579], [-4.176, 14.615, 1.579], [0.0, 2.088, 1.579], [0.0, 6.264, 1.579], [-4.176, 4.176, 3.158], [-4.176, 8.351, 3.158], [-4.176, 12.527, 3.158], [0.0, 0.0, 3.158], [0.0, 4.176, 3.158], [0.0, 8.351, 3.158], [-2.088, 12.527, 4.531], [-6.264, 8.351, 4.531], [-6.264, 12.527, 4.531], [2.088, 8.351, 4.531], [-2.088, 4.176, 4.531], [-2.088, 8.351, 4.531], [-2.108, 10.437, 5.959], [-6.225, 6.315, 5.906], [-6.276, 10.456, 5.949], [2.088, 6.223, 5.848], [2.132, 10.458, 5.937], [-2.203, 6.226, 5.924], [-0.012, 5.576, 7.307], [0.025, 2.674, 7.521], [-4.206, 14.532, 7.437], [0.006, 10.55, 7.552], [-4.152, 10.391, 7.683], [-4.223, 6.321, 7.641], [-3.826, 12.553, 9.231], [-0.908, 12.546, 9.239], [-3.298, 8.38, 9.337], [3.218, 7.453, 9.56], [-0.45, 8.928, 9.555], [0.692, 6.379, 9.71], [1.3, 2.773, 10.201], [-2.41, 5.122, 10.186], [-6.198, 7.721, 10.203], [-2.197, 10.69, 11.484], [-5.08, 9.838, 11.534], [-3.038, 13.934, 11.534], [2.428, 4.855, 11.524], [0.677, 11.44, 11.568], [-4.294, 6.478, 11.581], [0.246, 0.679, 11.568], [-1.425, 7.361, 11.534], [1.552, 8.172, 11.569], [-0.525, 3.988, 11.613], [-6.183, 7.753, 12.48], [-1.594, 1.907, 12.484], [3.438, 6.889, 12.504], [-1.167, 12.744, 12.531], [-3.252, 8.585, 12.532], [0.5, 6.064, 12.511], [-0.348, 9.418, 12.536], [-2.427, 5.222, 12.511], [-4.076, 11.897, 12.525], [1.367, 2.732, 12.529], [-4.712, 8.164, 13.362], [-3.463, 15.674, 13.353], [-2.622, 12.318, 13.376], [-1.801, 8.996, 13.372], [-3.889, 4.794, 13.373], [1.964, 6.49, 13.361], [-5.532, 11.502, 13.372], [-0.959, 5.66, 13.369], [1.127, 9.823, 13.387], [-0.122, 2.317, 13.382], [-5.76, 6.068, 14.288], [-6.59, 9.414, 14.284], [-3.667, 10.245, 14.297], [-4.501, 13.587, 14.29], [-0.753, 11.076, 14.301], [-2.841, 6.91, 14.294], [0.083, 7.741, 14.286], [0.929, 4.411, 14.291], [3.01, 8.575, 14.294], [-2.002, 3.56, 14.298], [-1.792, 8.993, 15.233], [-0.959, 5.652, 15.222], [-0.119, 2.312, 15.224], [-5.546, 11.498, 15.225], [-4.719, 8.158, 15.222], [-3.878, 4.814, 15.226], [1.13, 9.825, 15.233], [1.967, 6.488, 15.225], [-3.458, 15.674, 15.215], [-2.626, 12.33, 15.232], [-3.255, 8.576, 16.118], [-2.418, 5.233, 16.118], [-1.582, 1.893, 16.122], [1.341, 2.731, 16.117], [-6.176, 7.74, 16.114], [-1.165, 12.749, 16.12], [-0.331, 9.408, 16.122], [0.504, 6.071, 16.116], [3.429, 6.905, 16.112], [-4.088, 11.915, 16.12], [-4.297, 6.489, 17.021], [0.715, 11.5, 17.027], [1.55, 8.159, 17.023], [0.297, 0.644, 17.02], [-3.043, 14.007, 17.019], [-2.209, 10.664, 17.026], [-1.374, 7.324, 17.022], [-0.539, 3.984, 17.024], [2.384, 4.82, 17.02], [-5.134, 9.83, 17.023], [-3.253, 8.575, 17.935], [-2.417, 5.234, 17.936], [-1.582, 1.894, 17.938], [1.34, 2.73, 17.935], [-6.176, 7.741, 17.932], [-1.164, 12.752, 17.936], [-0.329, 9.41, 17.938], [0.505, 6.069, 17.935], [3.429, 6.905, 17.933], [-4.088, 11.917, 17.935], [-4.714, 8.158, 18.83], [-3.879, 4.818, 18.834], [1.132, 9.827, 18.836], [-0.123, 2.312, 18.834], [-3.463, 15.674, 18.828], [-2.627, 12.335, 18.831], [-1.79, 8.993, 18.833], [-0.956, 5.651, 18.832], [1.966, 6.486, 18.832], [-5.55, 11.5, 18.832], [-5.758, 6.073, 19.735], [-0.747, 11.085, 19.742], [0.089, 7.74, 19.741], [3.009, 8.576, 19.739], [-4.506, 13.589, 19.738], [-3.669, 10.25, 19.739], [-2.833, 6.907, 19.74], [-2.001, 3.566, 19.744], [0.922, 4.401, 19.741], [-6.594, 9.414, 19.736], [-4.713, 8.159, 20.645], [-3.879, 4.82, 20.652], [1.132, 9.826, 20.655], [-0.122, 2.311, 20.652], [-3.462, 15.674, 20.644], [-2.628, 12.338, 20.649], [-1.79, 8.992, 20.649], [-0.954, 5.649, 20.651], [1.966, 6.484, 20.652], [-5.55, 11.5, 20.65], [-6.175, 7.742, 21.53], [-1.169, 12.758, 21.54], [-0.329, 9.409, 21.545], [-1.586, 1.89, 21.551], [3.426, 6.902, 21.54], [-4.09, 11.922, 21.544], [-3.25, 8.577, 21.534], [-2.414, 5.235, 21.541], [0.505, 6.063, 21.548], [1.34, 2.729, 21.539]]}, "structure_relaxed_in_r2scan": {"lattice_angstrom": [[4.176, 8.351, 0.0], [-8.351, 8.351, 0.0], [-0.602, 1.048, 38.28]], "species": ["Hf", "Hf", "Hf", "Hf", "Hf", "Hf", "Hf", "Hf", "Hf", "Hf", "B", "B", "B", "B", "B", "B", "B", "B", "B", "B", "B", "B", "B", "B", "B", "B", "B", "B", "B", "B", "Hf", "Hf", "Hf", "Hf", "Hf", "Hf", "Hf", "Hf", "Hf", "Hf", "As", "Ga", "Ga", "Sb", "Sb", "Ga", "Sb", "Sb", "Sb", "Sb", "Ga", "Ga", "Ga", "Ga", "Ga", "Ga", "As", "As", "As", "As", "As", "As", "Ga", "Ga", "Ga", "Ga", "Ga", "Ga", "Sb", "Sb", "Sb", "Sb", "Sb", "Sb", "Ga", "Ga", "Ga", "Ga", "Ga", "Ga", "As", "As", "As", "As", "As", "As", "Ga", "Ga", "Ga", "Ga", "Ga", "Ga", "Sb", "Sb", "Sb", "Sb", "Sb", "Sb", "Ga", "Ga", "Ga", "Ga", "Ga", "Ga", "As", "As", "As", "As", "As", "As", "Ga", "Ga", "Ga", "Ga", "Ga", "Ga", "Sb", "Sb", "Sb", "Sb", "Sb", "Sb", "Ga", "Ga", "Ga", "Ga", "Ga", "Ga", "As", "As", "As", "Hf", "Hf", "Hf", "Hf", "Hf", "Hf", "Hf", "Hf", "Hf", "Hf", "B", "B", "B", "B", "B", "B", "B", "B", "B", "B", "B", "B", "B", "B", "B", "B", "B", "B", "B", "B", "Hf", "Hf", "Hf", "Hf", "Hf", "Hf", "Hf", "Hf", "Hf", "Hf", "B", "B", "B", "B", "B", "B", "B", "B", "B", "B", "B", "B", "B", "B", "B", "B", "B", "B", "B", "B", "Hf", "Hf", "Hf", "Hf", "Hf", "Hf", "Hf", "Hf", "Hf", "Hf", "B", "B", "B", "B", "B", "B", "B", "B", "B", "B", "B", "B", "B", "B", "B", "B", "B", "B", "B", "B", "Hf", "Hf", "Hf", "Hf", "Hf", "Hf", "Hf", "Hf", "Hf", "Hf", "B", "B", "B", "B", "B", "B", "B", "B", "B", "B", "B", "B", "B", "B", "B", "B", "B", "B", "B", "B"], "cartesian_positions_angstrom": [[-7.451, 7.93, -15.766], [-0.779, 6.259, -15.748], [-1.616, 9.615, -15.74], [-4.533, 8.772, -15.762], [1.312, 10.455, -15.733], [-2.448, 12.948, -15.744], [-3.692, 5.438, -15.75], [2.148, 7.088, -15.747], [0.062, 2.922, -15.74], [-5.371, 12.104, -15.746], [0.258, 8.357, -14.829], [-5.574, 6.687, -14.86], [-6.414, 10.012, -14.833], [-2.652, 7.524, -14.834], [-0.572, 11.72, -14.803], [-4.32, 14.193, -14.847], [3.201, 9.188, -14.824], [-3.496, 10.861, -14.806], [-1.815, 4.187, -14.812], [1.105, 4.99, -14.812], [-4.112, 7.108, -14.013], [-3.271, 3.783, -13.973], [-2.85, 14.609, -13.98], [-1.205, 7.952, -13.94], [-4.96, 10.421, -13.97], [0.489, 1.215, -13.948], [1.732, 8.767, -13.956], [-2.038, 11.282, -13.921], [2.56, 5.435, -13.965], [-0.351, 4.576, -13.922], [-0.151, 10.056, -13.014], [0.644, 6.662, -13.064], [3.661, 7.469, -13.048], [-0.984, 13.441, -12.998], [-3.1, 9.18, -12.982], [-3.949, 12.547, -12.982], [-5.976, 8.304, -13.016], [-1.357, 2.511, -12.98], [1.546, 3.272, -12.954], [-2.226, 5.888, -12.943], [1.73, 8.691, -11.752], [-2.077, 11.506, -11.343], [2.327, 5.37, -11.174], [-3.224, 3.79, -11.094], [-4.105, 7.238, -11.049], [-0.634, 9.993, -10.108], [-4.722, 10.718, -10.478], [-3.677, 14.732, -10.38], [0.261, 2.243, -10.361], [-0.254, 6.171, -10.291], [-8.374, 8.444, -8.788], [-4.154, 12.624, -8.684], [-0.033, 8.226, -8.601], [-0.011, 4.149, -8.609], [-4.233, 8.462, -8.695], [-0.002, 12.078, -8.561], [-2.076, 12.548, -7.276], [-6.313, 8.416, -7.31], [-6.255, 12.62, -7.268], [2.091, 8.371, -7.328], [-2.095, 4.13, -7.24], [-2.146, 8.339, -7.262], [-2.092, 10.436, -5.898], [-6.26, 6.321, -5.913], [-6.26, 10.497, -5.915], [2.094, 6.314, -5.895], [2.089, 10.408, -5.885], [-2.111, 6.244, -5.891], [0.0, 10.439, -4.326], [-4.176, 6.264, -4.326], [-4.176, 10.439, -4.326], [-4.176, 14.615, -4.326], [0.0, 2.088, -4.326], [0.0, 6.264, -4.326], [-4.176, 4.176, -2.748], [-4.176, 8.351, -2.748], [-4.176, 12.527, -2.748], [0.0, 0.0, -2.748], [0.0, 4.176, -2.748], [0.0, 8.351, -2.748], [-2.088, 12.527, -1.374], [-6.264, 8.351, -1.374], [-6.264, 12.527, -1.374], [2.088, 8.351, -1.374], [-2.088, 4.176, -1.374], [-2.088, 8.351, -1.374], [-2.088, 10.439, 0.0], [-6.264, 6.264, 0.0], [-6.264, 10.439, 0.0], [2.088, 6.264, 0.0], [2.088, 10.439, 0.0], [-2.088, 6.264, 0.0], [0.0, 10.439, 1.579], [-4.176, 6.264, 1.579], [-4.176, 10.439, 1.579], [-4.176, 14.615, 1.579], [0.0, 2.088, 1.579], [0.0, 6.264, 1.579], [-4.176, 4.176, 3.158], [-4.176, 8.351, 3.158], [-4.176, 12.527, 3.158], [0.0, 0.0, 3.158], [0.0, 4.176, 3.158], [0.0, 8.351, 3.158], [-2.088, 12.527, 4.531], [-6.264, 8.351, 4.531], [-6.264, 12.527, 4.531], [2.088, 8.351, 4.531], [-2.088, 4.176, 4.531], [-2.088, 8.351, 4.531], [-2.138, 10.432, 5.93], [-6.163, 6.33, 5.917], [-6.283, 10.454, 5.944], [2.096, 6.228, 5.835], [2.127, 10.464, 5.893], [-2.192, 6.229, 5.928], [0.006, 5.581, 7.289], [0.005, 2.68, 7.473], [-4.18, 14.654, 7.368], [-0.007, 10.526, 7.434], [-4.158, 10.442, 7.678], [-4.183, 6.301, 7.674], [-3.819, 12.674, 9.128], [-0.997, 12.426, 9.188], [-3.296, 8.434, 9.334], [3.209, 7.486, 9.505], [-0.392, 9.145, 9.631], [0.661, 6.439, 9.674], [1.285, 2.77, 10.21], [-2.402, 5.134, 10.266], [-6.231, 7.668, 10.248], [-2.183, 10.657, 11.516], [-5.104, 9.81, 11.551], [-3.065, 13.915, 11.557], [2.434, 4.812, 11.538], [0.665, 11.43, 11.572], [-4.298, 6.471, 11.581], [0.236, 0.682, 11.566], [-1.423, 7.357, 11.547], [1.56, 8.15, 11.582], [-0.524, 3.967, 11.636], [-6.199, 7.74, 12.494], [-1.603, 1.894, 12.51], [3.43, 6.872, 12.516], [-1.176, 12.731, 12.51], [-3.255, 8.572, 12.528], [0.503, 6.05, 12.505], [-0.343, 9.395, 12.558], [-2.423, 5.225, 12.52], [-4.084, 11.876, 12.518], [1.361, 2.724, 12.538], [-4.717, 8.15, 13.369], [-3.474, 15.661, 13.372], [-2.628, 12.304, 13.385], [-1.805, 8.985, 13.393], [-3.892, 4.789, 13.377], [1.961, 6.475, 13.371], [-5.539, 11.484, 13.392], [-0.954, 5.65, 13.38], [1.123, 9.813, 13.404], [-0.126, 2.304, 13.398], [-5.767, 6.051, 14.291], [-6.594, 9.402, 14.289], [-3.67, 10.237, 14.31], [-4.506, 13.566, 14.306], [-0.76, 11.063, 14.312], [-2.843, 6.894, 14.302], [0.08, 7.734, 14.301], [0.93, 4.39, 14.311], [3.002, 8.56, 14.309], [-2.007, 3.554, 14.308], [-1.797, 8.98, 15.248], [-0.961, 5.642, 15.233], [-0.121, 2.302, 15.238], [-5.552, 11.485, 15.241], [-4.727, 8.146, 15.232], [-3.884, 4.807, 15.235], [1.126, 9.817, 15.248], [1.962, 6.478, 15.238], [-3.463, 15.665, 15.228], [-2.63, 12.32, 15.243], [-3.26, 8.565, 16.135], [-2.423, 5.227, 16.133], [-1.587, 1.881, 16.139], [1.338, 2.72, 16.136], [-6.182, 7.729, 16.131], [-1.168, 12.736, 16.135], [-0.335, 9.398, 16.142], [0.5, 6.063, 16.133], [3.426, 6.892, 16.128], [-4.091, 11.903, 16.137], [-4.302, 6.477, 17.045], [0.711, 11.489, 17.049], [1.546, 8.147, 17.05], [0.293, 0.632, 17.044], [-3.047, 13.993, 17.046], [-2.213, 10.654, 17.052], [-1.38, 7.314, 17.047], [-0.543, 3.973, 17.049], [2.379, 4.808, 17.048], [-5.137, 9.816, 17.048], [-3.258, 8.565, 17.967], [-2.421, 5.225, 17.967], [-1.586, 1.884, 17.969], [1.336, 2.719, 17.966], [-6.18, 7.729, 17.962], [-1.168, 12.741, 17.968], [-0.335, 9.401, 17.972], [0.5, 6.06, 17.967], [3.425, 6.895, 17.964], [-4.092, 11.905, 17.967], [-4.717, 8.146, 18.862], [-3.883, 4.809, 18.868], [1.127, 9.82, 18.869], [-0.128, 2.302, 18.865], [-3.466, 15.662, 18.861], [-2.63, 12.324, 18.866], [-1.794, 8.983, 18.869], [-0.96, 5.643, 18.864], [1.962, 6.477, 18.863], [-5.554, 11.489, 18.864], [-5.761, 6.061, 19.782], [-0.751, 11.074, 19.79], [0.084, 7.731, 19.787], [3.006, 8.565, 19.784], [-4.51, 13.576, 19.781], [-3.672, 10.24, 19.781], [-2.837, 6.896, 19.784], [-2.005, 3.557, 19.788], [0.919, 4.39, 19.786], [-6.598, 9.402, 19.778], [-4.716, 8.148, 20.69], [-3.883, 4.812, 20.703], [1.127, 9.823, 20.704], [-0.127, 2.304, 20.698], [-3.464, 15.661, 20.687], [-2.631, 12.328, 20.7], [-1.795, 8.985, 20.702], [-0.959, 5.64, 20.698], [1.962, 6.473, 20.696], [-5.553, 11.489, 20.696], [-6.178, 7.727, 21.58], [-1.171, 12.745, 21.604], [-0.333, 9.407, 21.603], [-1.59, 1.884, 21.602], [3.424, 6.889, 21.586], [-4.091, 11.909, 21.597], [-3.252, 8.569, 21.59], [-2.416, 5.226, 21.596], [0.499, 6.056, 21.597], [1.333, 2.719, 21.588]]}}, {"contact_face": "(10-10)", "contact_strains_percent": [5.2, -5.1], "area_angstrom2": 87.2, "formula": "As25B80Ga40Hf48Sb20", "electron_barrier_eV": 0.13, "hole_barrier_eV": 0.28, "interface_energy_J_per_m2": 1.86, "k_mesh": [4, 4, 1], "largest_force_eV_per_angstrom": 0.058, "relaxation_settled": true, "thickest_mixed_layer_angstrom": 0.0, "contact_atoms": 128, "contact_atoms_over_3.6_angstrom_from_the_semiconductors": 91, "structure_from_the_learned_potential": {"lattice_angstrom": [[4.176, 8.351, 0.0], [-8.351, 4.176, 0.0], [-3.665, 1.496, 40.392]], "species": ["Hf", "Hf", "Hf", "Hf", "Hf", "Hf", "Hf", "Hf", "B", "B", "B", "B", "B", "B", "B", "B", "B", "B", "B", "B", "B", "B", "B", "B", "Hf", "Hf", "Hf", "Hf", "Hf", "Hf", "Hf", "Hf", "As", "As", "As", "As", "As", "Ga", "Ga", "Ga", "Ga", "Ga", "Sb", "Sb", "Sb", "Sb", "Sb", "Ga", "Ga", "Ga", "Ga", "Ga", "As", "As", "As", "As", "As", "Ga", "Ga", "Ga", "Ga", "Ga", "Sb", "Sb", "Sb", "Sb", "Sb", "Ga", "Ga", "Ga", "Ga", "Ga", "As", "As", "As", "As", "As", "Ga", "Ga", "Ga", "Ga", "Ga", "Sb", "Sb", "Sb", "Sb", "Sb", "Ga", "Ga", "Ga", "Ga", "Ga", "As", "As", "As", "As", "As", "Ga", "Ga", "Ga", "Ga", "Ga", "Sb", "Sb", "Sb", "Sb", "Sb", "Ga", "Ga", "Ga", "Ga", "Ga", "As", "As", "As", "As", "As", "Hf", "Hf", "Hf", "Hf", "Hf", "Hf", "Hf", "Hf", "B", "B", "B", "B", "B", "B", "B", "B", "B", "B", "B", "B", "B", "B", "B", "B", "Hf", "Hf", "Hf", "Hf", "Hf", "Hf", "Hf", "Hf", "B", "B", "B", "B", "B", "B", "B", "B", "B", "B", "B", "B", "B", "B", "B", "B", "Hf", "Hf", "Hf", "Hf", "Hf", "Hf", "Hf", "Hf", "B", "B", "B", "B", "B", "B", "B", "B", "B", "B", "B", "B", "B", "B", "B", "B", "Hf", "Hf", "Hf", "Hf", "Hf", "Hf", "Hf", "Hf", "B", "B", "B", "B", "B", "B", "B", "B", "B", "B", "B", "B", "B", "B", "B", "B"], "cartesian_positions_angstrom": [[-2.644, 3.716, -17.482], [2.584, 8.936, -17.478], [-6.821, 5.805, -17.478], [-0.554, 7.887, -17.47], [-3.688, 6.847, -17.47], [-1.596, 11.023, -17.472], [-4.724, 9.978, -17.458], [0.48, 4.759, -17.461], [1.533, 6.843, -16.575], [-1.6, 5.794, -16.577], [-4.731, 4.753, -16.582], [0.494, 9.99, -16.576], [-0.564, 2.68, -16.557], [-3.671, 12.069, -16.56], [-5.779, 7.885, -16.547], [-2.633, 8.934, -16.539], [-6.285, 4.241, -15.754], [3.111, 7.371, -15.687], [-2.113, 2.145, -15.692], [-1.082, 9.462, -15.684], [1.002, 3.198, -15.685], [-3.192, 5.273, -15.684], [-4.201, 8.414, -15.659], [-0.026, 6.325, -15.647], [1.027, 8.43, -14.813], [-0.01, 1.119, -14.772], [-4.158, 3.214, -14.755], [-5.257, 6.296, -14.756], [-2.094, 7.301, -14.752], [2.041, 5.302, -14.729], [-3.138, 10.536, -14.704], [-1.201, 4.253, -14.682], [-4.165, 8.347, -13.461], [3.049, 7.499, -13.442], [0.915, 3.292, -13.422], [-0.951, 9.334, -13.405], [-6.169, 4.245, -13.149], [-1.94, 5.804, -12.215], [-2.135, 2.954, -12.186], [1.941, 5.719, -11.888], [-2.041, 10.711, -11.486], [-6.356, 6.088, -11.452], [-3.974, 6.253, -10.376], [-0.108, 6.26, -10.284], [-3.95, 2.19, -10.241], [-0.299, 2.101, -10.261], [-4.314, 10.402, -10.237], [0.022, 8.371, -8.699], [-0.01, 4.194, -8.667], [-4.109, 8.31, -8.682], [4.087, 8.344, -8.661], [-4.146, 4.255, -8.646], [-6.285, 4.204, -7.336], [2.11, 4.141, -7.328], [2.056, 8.334, -7.249], [-2.077, 4.203, -7.253], [-2.057, 8.373, -7.289], [-2.088, 10.474, -5.922], [-6.269, 6.261, -5.916], [2.088, 6.223, -5.911], [-2.092, 2.102, -5.896], [-2.08, 6.286, -5.895], [-4.176, 2.088, -4.326], [-4.176, 6.264, -4.326], [-4.176, 10.439, -4.326], [0.0, 2.088, -4.326], [0.0, 6.264, -4.326], [-4.176, 4.176, -2.748], [-4.176, 8.351, -2.748], [0.0, 0.0, -2.748], [0.0, 4.176, -2.748], [0.0, 8.351, -2.748], [-6.264, 4.176, -1.374], [2.088, 4.176, -1.374], [2.088, 8.351, -1.374], [-2.088, 4.176, -1.374], [-2.088, 8.351, -1.374], [-2.088, 10.439, 0.0], [-6.264, 6.264, 0.0], [2.088, 6.264, 0.0], [-2.088, 2.088, 0.0], [-2.088, 6.264, 0.0], [-4.176, 2.088, 1.579], [-4.176, 6.264, 1.579], [-4.176, 10.439, 1.579], [0.0, 2.088, 1.579], [0.0, 6.264, 1.579], [-4.176, 4.176, 3.158], [-4.176, 8.351, 3.158], [0.0, 0.0, 3.158], [0.0, 4.176, 3.158], [0.0, 8.351, 3.158], [-6.264, 4.176, 4.531], [2.088, 4.176, 4.531], [2.088, 8.351, 4.531], [-2.088, 4.176, 4.531], [-2.088, 8.351, 4.531], [-2.144, 10.454, 5.897], [-6.281, 6.259, 5.91], [2.131, 6.292, 5.906], [-2.11, 2.1, 5.94], [-2.08, 6.228, 5.903], [0.042, 6.118, 7.471], [-4.186, 5.98, 7.505], [0.004, 1.984, 7.528], [-4.263, 2.305, 7.51], [-4.166, 10.638, 7.604], [-3.978, 8.27, 8.681], [-0.231, 8.376, 8.739], [0.55, 4.03, 9.132], [-7.892, 4.324, 9.447], [-5.029, 4.142, 9.442], [-2.143, 8.474, 10.36], [1.124, 9.5, 10.658], [-5.358, 7.199, 10.664], [-1.222, 5.167, 10.681], [2.117, 6.291, 10.706], [-6.346, 5.093, 11.925], [-0.082, 7.318, 11.941], [0.973, 4.149, 11.968], [-1.101, 10.448, 12.0], [-4.172, 9.375, 11.998], [3.178, 8.361, 11.993], [-3.196, 6.276, 12.011], [-2.151, 3.136, 12.052], [-0.038, 2.078, 12.887], [2.051, 6.253, 12.899], [-5.274, 7.29, 12.925], [-4.218, 4.16, 12.93], [1.006, 9.371, 12.925], [-3.164, 11.446, 12.929], [-1.096, 5.211, 12.933], [-2.13, 8.34, 13.004], [-0.566, 8.864, 13.798], [0.473, 5.741, 13.779], [-6.83, 6.756, 13.784], [-3.699, 7.818, 13.819], [-4.729, 10.944, 13.81], [-1.601, 1.551, 13.81], [-5.777, 3.633, 13.823], [-2.671, 4.696, 13.823], [1.527, 7.816, 14.698], [-5.79, 8.859, 14.698], [-4.752, 5.728, 14.711], [-1.611, 6.778, 14.718], [-0.565, 3.639, 14.711], [-3.698, 2.594, 14.72], [-7.866, 4.685, 14.716], [-2.648, 9.902, 14.731], [-0.548, 8.861, 15.639], [0.481, 5.731, 15.62], [-4.743, 10.946, 15.634], [-3.709, 7.812, 15.643], [-2.652, 4.689, 15.641], [-1.605, 1.548, 15.636], [-6.827, 6.771, 15.628], [-5.781, 3.642, 15.648], [-2.129, 8.338, 16.555], [-1.087, 5.208, 16.548], [2.046, 6.251, 16.545], [-5.265, 7.294, 16.551], [-4.219, 4.165, 16.557], [1.005, 9.38, 16.554], [-0.042, 2.074, 16.55], [-3.174, 11.47, 16.556], [-3.177, 6.254, 17.455], [-2.13, 3.121, 17.452], [0.999, 4.166, 17.446], [-6.308, 5.209, 17.453], [-1.084, 10.426, 17.456], [-0.041, 7.295, 17.45], [3.089, 8.339, 17.451], [-4.222, 9.382, 17.453], [-2.128, 8.339, 18.359], [-1.084, 5.209, 18.358], [2.045, 6.251, 18.357], [-5.265, 7.296, 18.358], [-4.217, 4.165, 18.36], [1.006, 9.382, 18.36], [-0.041, 2.078, 18.356], [-3.174, 11.47, 18.359], [-3.696, 7.818, 19.277], [-2.651, 4.688, 19.278], [0.48, 5.731, 19.278], [-6.828, 6.777, 19.273], [-5.784, 3.642, 19.276], [-0.563, 8.86, 19.276], [-1.609, 1.554, 19.275], [-4.742, 10.948, 19.277], [-4.741, 5.733, 20.177], [-3.697, 2.6, 20.18], [-0.567, 3.647, 20.178], [-7.874, 4.687, 20.174], [-2.653, 9.905, 20.179], [-1.608, 6.775, 20.181], [1.522, 7.817, 20.181], [-5.786, 8.865, 20.18], [-3.695, 7.816, 21.083], [-2.653, 4.692, 21.087], [0.481, 5.732, 21.091], [-6.828, 6.776, 21.076], [-5.783, 3.644, 21.08], [-0.562, 8.859, 21.083], [-1.606, 1.555, 21.078], [-4.739, 10.949, 21.085], [-5.262, 7.295, 21.994], [-4.218, 4.174, 21.998], [-1.088, 5.215, 22.012], [-0.039, 2.08, 21.984], [-3.177, 11.472, 21.993], [-2.125, 8.336, 22.0], [0.997, 9.378, 21.996], [2.046, 6.253, 22.012]]}, "structure_relaxed_in_r2scan": {"lattice_angstrom": [[4.176, 8.351, 0.0], [-8.351, 4.176, 0.0], [-3.653, 1.496, 40.429]], "species": ["Hf", "Hf", "Hf", "Hf", "Hf", "Hf", "Hf", "Hf", "B", "B", "B", "B", "B", "B", "B", "B", "B", "B", "B", "B", "B", "B", "B", "B", "Hf", "Hf", "Hf", "Hf", "Hf", "Hf", "Hf", "Hf", "As", "As", "As", "As", "As", "Ga", "Ga", "Ga", "Ga", "Ga", "Sb", "Sb", "Sb", "Sb", "Sb", "Ga", "Ga", "Ga", "Ga", "Ga", "As", "As", "As", "As", "As", "Ga", "Ga", "Ga", "Ga", "Ga", "Sb", "Sb", "Sb", "Sb", "Sb", "Ga", "Ga", "Ga", "Ga", "Ga", "As", "As", "As", "As", "As", "Ga", "Ga", "Ga", "Ga", "Ga", "Sb", "Sb", "Sb", "Sb", "Sb", "Ga", "Ga", "Ga", "Ga", "Ga", "As", "As", "As", "As", "As", "Ga", "Ga", "Ga", "Ga", "Ga", "Sb", "Sb", "Sb", "Sb", "Sb", "Ga", "Ga", "Ga", "Ga", "Ga", "As", "As", "As", "As", "As", "Hf", "Hf", "Hf", "Hf", "Hf", "Hf", "Hf", "Hf", "B", "B", "B", "B", "B", "B", "B", "B", "B", "B", "B", "B", "B", "B", "B", "B", "Hf", "Hf", "Hf", "Hf", "Hf", "Hf", "Hf", "Hf", "B", "B", "B", "B", "B", "B", "B", "B", "B", "B", "B", "B", "B", "B", "B", "B", "Hf", "Hf", "Hf", "Hf", "Hf", "Hf", "Hf", "Hf", "B", "B", "B", "B", "B", "B", "B", "B", "B", "B", "B", "B", "B", "B", "B", "B", "Hf", "Hf", "Hf", "Hf", "Hf", "Hf", "Hf", "Hf", "B", "B", "B", "B", "B", "B", "B", "B", "B", "B", "B", "B", "B", "B", "B", "B"], "cartesian_positions_angstrom": [[-2.654, 3.714, -17.488], [2.575, 8.934, -17.491], [-6.827, 5.8, -17.496], [-0.557, 7.88, -17.481], [-3.693, 6.833, -17.473], [-1.606, 11.016, -17.491], [-4.728, 9.975, -17.464], [0.47, 4.756, -17.47], [1.53, 6.836, -16.578], [-1.614, 5.788, -16.58], [-4.745, 4.746, -16.6], [0.484, 9.99, -16.588], [-0.571, 2.671, -16.567], [-3.681, 12.063, -16.58], [-5.792, 7.882, -16.543], [-2.64, 8.931, -16.544], [-6.3, 4.234, -15.787], [3.101, 7.36, -15.696], [-2.123, 2.14, -15.679], [-1.084, 9.461, -15.699], [0.996, 3.185, -15.689], [-3.201, 5.266, -15.684], [-4.214, 8.407, -15.657], [-0.027, 6.322, -15.66], [1.024, 8.443, -14.83], [-0.004, 1.1, -14.776], [-4.188, 3.213, -14.755], [-5.275, 6.271, -14.753], [-2.09, 7.301, -14.75], [2.028, 5.297, -14.698], [-3.139, 10.53, -14.694], [-1.2, 4.243, -14.695], [-4.18, 8.328, -13.46], [3.025, 7.497, -13.438], [0.868, 3.278, -13.414], [-0.943, 9.324, -13.402], [-6.133, 4.252, -13.055], [-1.935, 5.818, -12.201], [-2.194, 3.05, -12.11], [2.034, 5.646, -11.818], [-2.025, 10.708, -11.462], [-6.335, 6.107, -11.432], [-3.95, 6.274, -10.358], [-0.07, 6.263, -10.302], [-3.95, 2.172, -10.2], [-0.304, 2.119, -10.278], [-4.282, 10.407, -10.2], [0.046, 8.345, -8.69], [-0.009, 4.202, -8.668], [-4.098, 8.308, -8.655], [4.084, 8.372, -8.657], [-4.162, 4.26, -8.634], [-6.295, 4.211, -7.324], [2.11, 4.14, -7.32], [2.064, 8.334, -7.237], [-2.078, 4.208, -7.252], [-2.037, 8.375, -7.285], [-2.088, 10.472, -5.922], [-6.27, 6.265, -5.91], [2.091, 6.218, -5.909], [-2.092, 2.106, -5.898], [-2.078, 6.289, -5.896], [-4.176, 2.088, -4.326], [-4.176, 6.264, -4.326], [-4.176, 10.439, -4.326], [0.0, 2.088, -4.326], [0.0, 6.264, -4.326], [-4.176, 4.176, -2.748], [-4.176, 8.351, -2.748], [0.0, 0.0, -2.748], [0.0, 4.176, -2.748], [0.0, 8.351, -2.748], [-6.264, 4.176, -1.374], [2.088, 4.176, -1.374], [2.088, 8.351, -1.374], [-2.088, 4.176, -1.374], [-2.088, 8.351, -1.374], [-2.088, 10.439, 0.0], [-6.264, 6.264, 0.0], [2.088, 6.264, 0.0], [-2.088, 2.088, 0.0], [-2.088, 6.264, 0.0], [-4.176, 2.088, 1.579], [-4.176, 6.264, 1.579], [-4.176, 10.439, 1.579], [0.0, 2.088, 1.579], [0.0, 6.264, 1.579], [-4.176, 4.176, 3.158], [-4.176, 8.351, 3.158], [0.0, 0.0, 3.158], [0.0, 4.176, 3.158], [0.0, 8.351, 3.158], [-6.264, 4.176, 4.531], [2.088, 4.176, 4.531], [2.088, 8.351, 4.531], [-2.088, 4.176, 4.531], [-2.088, 8.351, 4.531], [-2.149, 10.444, 5.893], [-6.284, 6.262, 5.916], [2.136, 6.292, 5.891], [-2.083, 2.108, 5.928], [-2.103, 6.226, 5.903], [0.041, 6.155, 7.441], [-4.196, 5.98, 7.518], [-0.004, 2.02, 7.54], [-4.245, 2.303, 7.468], [-4.181, 10.658, 7.588], [-4.001, 8.293, 8.68], [-0.244, 8.398, 8.716], [0.608, 4.113, 9.06], [-7.912, 4.328, 9.414], [-5.164, 4.079, 9.343], [-2.143, 8.492, 10.302], [1.132, 9.507, 10.649], [-5.323, 7.166, 10.673], [-1.223, 5.137, 10.666], [2.133, 6.275, 10.704], [-6.326, 5.09, 11.925], [-0.072, 7.315, 11.917], [0.976, 4.136, 11.939], [-1.098, 10.428, 11.983], [-4.163, 9.358, 11.992], [3.179, 8.367, 11.983], [-3.17, 6.282, 12.022], [-2.156, 3.133, 12.056], [-0.031, 2.076, 12.888], [2.056, 6.245, 12.888], [-5.265, 7.289, 12.921], [-4.2, 4.169, 12.91], [1.01, 9.365, 12.916], [-3.156, 11.438, 12.921], [-1.082, 5.21, 12.925], [-2.134, 8.332, 13.021], [-0.568, 8.857, 13.797], [0.479, 5.73, 13.77], [-6.825, 6.752, 13.78], [-3.686, 7.814, 13.83], [-4.722, 10.942, 13.801], [-1.598, 1.546, 13.811], [-5.778, 3.628, 13.816], [-2.657, 4.703, 13.822], [1.528, 7.815, 14.688], [-5.775, 8.854, 14.692], [-4.742, 5.723, 14.71], [-1.605, 6.773, 14.721], [-0.56, 3.631, 14.708], [-3.698, 2.589, 14.711], [-7.859, 4.68, 14.707], [-2.644, 9.902, 14.731], [-0.544, 8.855, 15.644], [0.489, 5.728, 15.619], [-4.741, 10.942, 15.63], [-3.706, 7.806, 15.651], [-2.646, 4.687, 15.641], [-1.603, 1.545, 15.633], [-6.825, 6.773, 15.626], [-5.778, 3.638, 15.643], [-2.127, 8.334, 16.562], [-1.083, 5.206, 16.553], [2.047, 6.246, 16.543], [-5.261, 7.29, 16.555], [-4.217, 4.163, 16.554], [1.002, 9.379, 16.555], [-0.038, 2.07, 16.551], [-3.17, 11.468, 16.556], [-3.174, 6.246, 17.46], [-2.128, 3.116, 17.452], [1.006, 4.16, 17.45], [-6.303, 5.205, 17.452], [-1.08, 10.424, 17.458], [-0.038, 7.292, 17.452], [3.091, 8.334, 17.45], [-4.217, 9.38, 17.457], [-2.125, 8.334, 18.371], [-1.08, 5.204, 18.367], [2.048, 6.247, 18.364], [-5.26, 7.294, 18.369], [-4.217, 4.16, 18.366], [1.004, 9.377, 18.368], [-0.04, 2.074, 18.363], [-3.173, 11.47, 18.366], [-3.694, 7.813, 19.29], [-2.647, 4.686, 19.29], [0.483, 5.726, 19.289], [-6.825, 6.774, 19.286], [-5.78, 3.64, 19.288], [-0.562, 8.854, 19.286], [-1.607, 1.551, 19.284], [-4.739, 10.944, 19.286], [-4.74, 5.728, 20.203], [-3.696, 2.595, 20.2], [-0.562, 3.643, 20.199], [-7.871, 4.682, 20.194], [-2.649, 9.9, 20.199], [-1.603, 6.768, 20.203], [1.526, 7.81, 20.199], [-5.78, 8.86, 20.205], [-3.691, 7.811, 21.103], [-2.65, 4.685, 21.106], [0.482, 5.728, 21.112], [-6.826, 6.768, 21.093], [-5.781, 3.643, 21.1], [-0.559, 8.858, 21.1], [-1.607, 1.551, 21.093], [-4.738, 10.948, 21.101], [-5.262, 7.292, 22.023], [-4.216, 4.165, 22.019], [-1.086, 5.21, 22.038], [-0.034, 2.078, 22.003], [-3.174, 11.472, 22.012], [-2.118, 8.33, 22.025], [0.998, 9.37, 22.009], [2.047, 6.249, 22.031]]}}], "notes_on_the_results": {"notes": ["in cell 3 the two interfaces together are rich in the semiconductor's anions, as the search could choose among a face's endings and add atoms; a real contact with fewer to draw on could have another barrier", "at electron barriers under 0.19 eV the Fermi level is inside r²SCAN's own conduction band, whose electrons may hold the barrier up", "the search could add or remove atoms at the chemical potentials given, as if from a reservoir, and the interface energy includes what that gained; had the two crystals been their only source, with pure elements left over or the alloy's proportions shifted, the same cells would give 3.31 J/m², or less if those elements reacted in turn", "along (001) this ordered alloy is a stack of pure planes, and the search tried only three of each face's four endings, so which parent compound's layer meets the contact, and a surplus of up to a plane, may come from that limit or from only a slight preference"]}, "run_times": ["structure search with the learned potential PET-MAD, 8 runs (123 to 253 atoms): 819 to 1,601 s each on 16 vCPUs (AMD EPYC, Intel Xeon).", "r²SCAN relaxation in our DFT code, 2 runs (251 to 253 atoms): 407 to 1,329 s each on 60 vCPUs (AMD EPYC, Intel Xeon).", "r²SCAN single point in our DFT code (253 atoms): 1,030 s on 60 vCPUs (AMD EPYC).", "r²SCAN single point in our DFT code, 2 runs (213 to 251 atoms): 226 to 456 s each on 60 vCPUs (AMD EPYC, Intel Xeon).", "r²SCAN relaxation in our DFT code (213 atoms): 394 s on 16 vCPUs (Intel Xeon)."]}